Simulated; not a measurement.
{"material": "amorphous SiO₂/largely crystalline HfO₂ with an oxide layer of 75% P and 25% Pa", "family": "dipole layers between amorphous silica and largely crystalline hafnia", "design": {"dopant": "P", "codopant": "Pa", "share": 25}, "added_cations_1e14_per_cm2": {"P": 5.44, "Pa": 1.81}, "method": "Learned potentials made this structure. NEP89 quenched the two films, and PET-MAD relaxed them, and then, with every mass set to 25 u, melted the middle of the stack at 5000 K, held it at 3200 K for 4.5 ps, cooled it to 1400 K in 9 ps and then to 100 K, and relaxed it. r²SCAN at 500 eV (PAW, Γ point, dipole correction) then relaxed it for up to 12 steps, towards 0.12 eV/Å. Atoms tagged 0 stayed where the potentials put them, and those tagged 2 moved as one body. The undoped stacks' and crystalline oxides' values were calculated beforehand in the DFT code, with the same PAW files. A threshold shift is the vacuum step of a blank, which is the same stack with a layer of HfO₂, less this stack's. In trials with P alone, no chain of bonds joined the silica to the hafnia in 3 of 16 cells. The shift of such a cell is that of two separate faces with the oxide between them, and not of a bonded gate stack.", "check_against_measurements": "This method missed its check: for six elements, differences between mean shifts were 0.32 V off, where 0.25 was allowed and predicting no change gives 0.44. That supports a large change's direction, and not its size. The other quantities are unchecked. No measured shift was compared for P. No measured shift was compared for Pa.", "limits": "There is no silicon channel, gate metal or fixed charge, and the layer was put at the interface by hand. The potentials have no explicit long-range electrostatics. PET-MAD's energies favour large dipoles more than r²SCAN's do, so it probably exaggerates differences between layers. The slab's free faces can set its gap. The melt's height is fixed by an assumed volume for each oxide, which the added thickness mostly repeats.", "note": "This is one small glass. Its step scatters from glass to glass by 0.6 to 1.2 V, depending on the layer, so only the mean of many is a prediction. A state's shares are as the DFT code divides it among the atoms, and another division would give other shares.", "zero_of_the_shifts": "The blank only adds HfO₂ to HfO₂, which should shift nothing, yet its vacuum step lies 0.26 ± 0.05 V from that of the stack with no layer, for an unknown cause. So the zero of these shifts is unsure by about that much, and those from the blank were mostly more negative than the measured ones.", "threshold_shift_of_all_cells_V": {"mean": -0.594, "standard_error": 0.094, "cells": 126, "mean_from_the_stack_with_no_layer": -0.326}, "r2SCAN": {"vacuum_step_hafnia_less_silica_eV": -1.285, "slab_gap_eV": 2.63, "highest_filled_state_shares": {"O": 0.95, "Si": 0.0, "Hf": 0.04, "P": 0.0, "Pa": 0.0}, "lowest_empty_state_shares": {"O": 0.09, "Si": 0.0, "Hf": 0.0, "P": 0.0, "Pa": 0.9}, "threshold_shift_V": -0.643, "largest_force_left_eV_per_angstrom": 0.503, "dopants": {"P": {"effective_coordination_number": 3.93, "oxygen_bond_angstrom": 1.538, "share_of_its_oxygens_on_Si": 0.26, "share_of_its_oxygens_on_Hf": 0.48}, "Pa": {"effective_coordination_number": 5.3, "oxygen_bond_angstrom": 2.181, "share_of_its_oxygens_on_Si": 0.09, "share_of_its_oxygens_on_Hf": 0.55}}, "Si_O_Si_bridges": 43, "oxygens_on_one_Si": 10, "O_O_bonds": 0}, "structure_from_the_learned_potentials": {"cell_angstrom": [10.5, 10.5, 30.0], "elements": "O O O O Si O O Si Si Si O O Si O O O O Si Si O O O O O Si Si O Si O O O O O Si Si Si O Si Si Si Si O O O O O O Si O O O O O O O O O O Si Si Si O O Si O O Si O O O Si O O O O O Hf O O Hf O O O O Hf O O O O O O O Hf O Hf O Hf O O Hf O O Hf Hf Hf Hf O Hf Hf O O Hf O O Hf O O O O O O Hf Hf O Hf O O O O O Hf Hf Hf O O Hf O Hf O O Hf O O O O P P O P O O O P Pa O P O O O O O O O O O Pa O O O P O O", "tags": "1011010000011000100100010110010101111111100011011001010111101110100100012111122221221221111122111222111211122112121221212111211212122222122112221111111111111111111111111111", "positions_angstrom": [[3.477, 6.931, 11.773], [8.428, 9.501, 7.256], [1.213, 2.627, 9.424], [1.474, 8.303, 14.7], [6.46, 1.243, 5.779], [7.991, 6.422, 11.152], [7.334, 5.438, 5.496], [0.918, 10.482, 6.293], [5.293, 10.36, 8.024], [8.407, 6.592, 5.954], [3.147, 2.494, 5.862], [7.888, 3.793, 10.156], [7.292, 7.855, 10.927], [2.041, 4.934, 5.832], [6.105, 4.55, 7.746], [6.341, 0.931, 7.372], [5.223, 0.043, 9.608], [0.314, 2.493, 8.106], [7.405, 8.448, 7.951], [2.226, 8.615, 10.042], [0.814, 1.424, 7.016], [8.409, 8.034, 5.124], [5.873, 8.886, 7.562], [4.705, 5.305, 9.898], [0.693, 5.272, 6.7], [3.418, 2.014, 12.392], [4.718, 1.232, 11.782], [3.574, 0.929, 5.907], [9.287, 2.164, 8.499], [5.119, 2.726, 9.583], [3.861, 0.274, 7.383], [1.987, 5.971, 15.881], [2.281, 0.068, 5.395], [0.954, 9.178, 9.129], [0.277, 7.709, 13.78], [2.59, 7.399, 15.433], [9.478, 8.729, 13.822], [0.408, 6.403, 9.332], [8.52, 2.31, 9.935], [8.72, 5.022, 10.856], [2.065, 7.423, 11.186], [7.872, 6.982, 7.447], [10.147, 10.115, 5.345], [5.003, 0.852, 5.109], [7.602, 8.843, 12.181], [10.388, 7.956, 9.369], [0.218, 3.897, 7.365], [5.6, 1.404, 10.4], [2.084, 1.654, 11.55], [9.927, 5.966, 5.929], [1.153, 6.205, 7.928], [5.716, 7.565, 10.871], [7.592, 0.254, 5.119], [0.957, 7.745, 12.301], [3.555, 4.084, 7.873], [7.254, 1.392, 10.444], [1.536, 6.105, 10.429], [9.747, 5.354, 9.65], [0.829, 1.518, 10.553], [6.264, 4.364, 6.114], [4.82, 6.276, 11.184], [0.716, 0.163, 9.706], [10.297, 6.289, 14.341], [4.898, 4.13, 8.786], [9.781, 2.018, 11.027], [6.743, 2.852, 5.664], [3.355, 4.049, 6.247], [4.858, 4.488, 14.577], [0.94, 9.397, 7.497], [4.732, 4.597, 5.559], [8.635, 9.6, 5.646], [7.639, 8.569, 9.536], [4.589, 9.595, 23.075], [5.858, 0.592, 21.07], [0.281, 1.611, 13.84], [9.186, 4.364, 12.256], [0.472, 4.81, 15.524], [7.358, 0.848, 24.835], [2.06, 9.593, 22.869], [0.818, 2.595, 24.458], [7.357, 7.851, 24.847], [2.916, 8.221, 16.82], [7.357, 4.344, 24.841], [4.914, 4.349, 24.884], [4.926, 4.185, 18.627], [4.914, 7.843, 24.886], [4.593, 2.597, 23.07], [8.299, 8.276, 20.993], [8.601, 1.037, 21.168], [3.411, 4.502, 21.249], [4.014, 7.227, 14.734], [2.635, 9.274, 18.939], [6.062, 2.596, 24.464], [9.836, 9.594, 23.078], [9.889, 4.337, 19.563], [9.168, 3.676, 14.987], [6.923, 2.149, 20.697], [4.916, 0.848, 24.886], [7.309, 6.104, 22.886], [6.061, 9.595, 24.467], [2.565, 6.752, 18.853], [9.07, 6.158, 19.634], [9.697, 1.11, 19.523], [0.812, 6.096, 24.46], [2.36, 2.81, 20.604], [1.967, 9.513, 20.816], [0.77, 7.62, 20.758], [3.474, 7.845, 23.355], [6.057, 6.096, 24.467], [0.623, 2.414, 19.599], [0.122, 9.941, 20.03], [8.722, 7.847, 23.368], [5.847, 3.35, 17.151], [7.307, 9.597, 22.882], [7.159, 5.739, 20.574], [4.591, 6.097, 23.067], [10.17, 4.349, 24.888], [8.545, 2.876, 19.061], [2.111, 7.849, 24.833], [2.793, 0.848, 21.157], [9.838, 6.099, 23.074], [2.305, 6.23, 20.796], [6.417, 9.088, 20.971], [9.979, 4.638, 17.418], [3.477, 4.347, 23.352], [3.279, 7.984, 21.299], [6.0, 3.958, 20.486], [2.064, 2.598, 22.869], [5.853, 7.204, 20.883], [2.111, 4.342, 24.826], [5.243, 6.125, 15.859], [3.479, 0.846, 23.352], [8.725, 4.348, 23.367], [10.171, 0.847, 24.887], [9.84, 2.599, 23.074], [0.816, 9.593, 24.459], [0.645, 8.038, 17.951], [8.728, 0.847, 23.364], [2.111, 0.843, 24.823], [1.063, 4.646, 20.519], [9.714, 8.044, 19.499], [2.061, 6.102, 22.873], [10.168, 7.844, 24.891], [7.313, 2.601, 22.88], [6.204, 9.094, 18.961], [2.163, 8.054, 18.148], [1.442, 2.495, 14.372], [7.733, 1.792, 16.238], [5.287, 4.131, 13.192], [6.835, 5.322, 18.59], [6.036, 7.756, 16.807], [2.827, 1.825, 13.931], [6.864, 8.659, 17.659], [7.798, 4.074, 16.982], [4.043, 3.537, 12.411], [8.853, 9.662, 12.723], [6.506, 3.216, 13.13], [4.293, 5.554, 17.411], [3.51, 2.894, 19.071], [9.813, 9.979, 11.661], [1.272, 3.889, 13.738], [7.157, 5.487, 15.683], [5.582, 5.427, 12.371], [6.786, 1.228, 18.61], [1.341, 2.775, 15.859], [8.781, 2.559, 13.359], [6.932, 9.997, 16.771], [8.272, 8.182, 17.953], [9.0, 0.362, 17.816], [7.575, 0.808, 17.375], [8.594, 4.293, 21.242], [8.237, 0.401, 13.428]]}, "structure_after_r2SCAN": {"cell_angstrom": [10.5, 10.5, 30.0], "elements": "O O O O Si O O Si Si Si O O Si O O O O Si Si O O O O O Si Si O Si O O O O O Si Si Si O Si Si Si Si O O O O O O Si O O O O O O O O O O Si Si Si O O Si O O Si O O O Si O O O O O Hf O O Hf O O O O Hf O O O O O O O Hf O Hf O Hf O O Hf O O Hf Hf Hf Hf O Hf Hf O O Hf O O Hf O O O O O O Hf Hf O Hf O O O O O Hf Hf Hf O O Hf O Hf O O Hf O O O O P P O P O O O P Pa O P O O O O O O O O O Pa O O O P O O", "tags": "1011010000011000100100010110010101111111100011011001010111101110100100012111122221221221111122111222111211122112121221212111211212122222122112221111111111111111111111111111", "positions_angstrom": [[3.608, 6.939, 11.73], [8.428, 9.501, 7.256], [1.251, 2.662, 9.395], [1.877, 8.601, 14.591], [6.46, 1.243, 5.779], [8.145, 6.476, 11.203], [7.334, 5.438, 5.496], [0.918, 10.482, 6.293], [5.293, 10.36, 8.024], [8.407, 6.592, 5.954], [3.147, 2.494, 5.862], [7.968, 3.816, 10.228], [7.44, 7.906, 10.96], [2.041, 4.934, 5.832], [6.105, 4.55, 7.746], [6.341, 0.931, 7.372], [5.252, 0.058, 9.607], [0.314, 2.493, 8.106], [7.405, 8.448, 7.951], [2.375, 8.599, 9.919], [0.814, 1.424, 7.016], [8.409, 8.034, 5.124], [5.873, 8.886, 7.562], [4.784, 5.335, 9.88], [0.693, 5.272, 6.7], [3.533, 2.069, 12.395], [4.807, 1.254, 11.791], [3.574, 0.929, 5.907], [9.287, 2.164, 8.499], [5.137, 2.737, 9.589], [3.861, 0.274, 7.383], [2.468, 6.322, 15.788], [2.281, 0.068, 5.395], [1.048, 9.204, 9.125], [0.613, 7.989, 13.757], [3.07, 7.718, 15.23], [9.774, 8.963, 13.807], [0.471, 6.429, 9.359], [8.588, 2.326, 9.981], [8.815, 5.043, 10.906], [2.226, 7.47, 11.118], [7.872, 6.982, 7.447], [10.147, 10.115, 5.345], [5.003, 0.852, 5.109], [7.8, 8.898, 12.221], [10.477, 7.989, 9.417], [0.218, 3.897, 7.365], [5.659, 1.416, 10.387], [2.175, 1.773, 11.566], [9.927, 5.966, 5.929], [1.153, 6.205, 7.928], [5.866, 7.593, 10.922], [7.592, 0.254, 5.119], [1.196, 7.947, 12.251], [3.555, 4.084, 7.873], [7.302, 1.409, 10.417], [1.607, 6.143, 10.453], [9.833, 5.358, 9.692], [0.921, 1.569, 10.554], [6.264, 4.364, 6.114], [4.96, 6.298, 11.163], [0.92, 0.202, 9.708], [10.678, 6.573, 14.362], [4.898, 4.13, 8.786], [9.874, 2.053, 11.04], [6.743, 2.852, 5.664], [3.355, 4.049, 6.247], [4.998, 4.665, 14.563], [0.94, 9.397, 7.497], [4.732, 4.597, 5.559], [8.635, 9.6, 5.646], [7.707, 8.586, 9.532], [5.326, 10.183, 22.861], [6.619, 1.343, 20.728], [0.47, 1.888, 13.962], [9.295, 4.393, 12.314], [0.946, 5.124, 15.486], [8.095, 1.437, 24.621], [2.797, 10.181, 22.655], [1.555, 3.184, 24.243], [8.095, 8.439, 24.633], [3.656, 8.561, 16.544], [8.095, 4.932, 24.627], [5.652, 4.937, 24.67], [5.413, 4.664, 18.821], [5.652, 8.431, 24.672], [5.331, 3.186, 22.856], [9.146, 9.357, 20.431], [9.357, 1.652, 20.973], [4.098, 5.049, 20.939], [4.44, 7.46, 14.446], [3.448, 9.738, 18.679], [6.8, 3.184, 24.25], [10.574, 10.183, 22.864], [10.508, 4.87, 19.426], [9.609, 4.016, 15.026], [7.731, 2.931, 20.603], [5.653, 1.436, 24.672], [8.046, 6.692, 22.672], [6.799, 10.183, 24.253], [3.363, 7.223, 18.667], [9.79, 6.779, 19.711], [10.256, 1.521, 19.182], [1.55, 6.684, 24.246], [2.858, 3.349, 20.433], [2.733, 10.083, 20.556], [1.488, 8.224, 20.534], [4.212, 8.434, 23.141], [6.795, 6.685, 24.253], [1.078, 2.955, 19.51], [0.964, 10.532, 19.631], [9.459, 8.435, 23.154], [6.601, 3.431, 17.916], [8.045, 10.185, 22.668], [7.839, 6.388, 20.426], [5.329, 6.686, 22.853], [10.907, 4.938, 24.674], [9.081, 3.401, 18.905], [2.848, 8.437, 24.619], [3.474, 1.426, 20.935], [10.575, 6.687, 22.86], [2.954, 6.804, 20.603], [7.266, 9.901, 20.471], [10.454, 5.129, 17.363], [4.215, 4.935, 23.138], [3.995, 8.524, 21.081], [6.656, 4.689, 20.545], [2.802, 3.186, 22.655], [6.775, 8.01, 20.774], [2.848, 4.931, 24.612], [5.698, 6.406, 15.621], [4.217, 1.434, 23.138], [9.463, 4.936, 23.153], [10.908, 1.435, 24.672], [10.578, 3.188, 22.86], [1.554, 10.181, 24.245], [1.451, 8.484, 17.708], [9.465, 1.435, 23.15], [2.848, 1.432, 24.609], [1.676, 5.224, 20.371], [10.492, 8.594, 19.188], [2.799, 6.69, 22.659], [10.906, 8.432, 24.677], [8.05, 3.19, 22.666], [6.818, 9.346, 18.479], [2.967, 8.509, 17.918], [1.714, 2.696, 14.437], [8.278, 2.077, 16.038], [5.439, 4.198, 13.213], [7.543, 5.863, 18.471], [6.852, 7.985, 16.343], [2.996, 1.883, 13.953], [7.616, 8.882, 17.274], [8.253, 4.391, 17.013], [4.207, 3.576, 12.444], [9.051, 9.779, 12.665], [6.655, 3.276, 13.232], [5.013, 5.799, 17.266], [3.925, 3.422, 18.857], [9.947, 10.011, 11.533], [1.666, 4.079, 13.761], [7.411, 5.398, 15.478], [5.759, 5.434, 12.318], [8.222, 1.066, 18.456], [1.7, 3.019, 15.914], [8.956, 2.74, 13.604], [7.886, 10.199, 16.365], [9.019, 8.439, 17.661], [10.166, 0.808, 17.127], [8.644, 0.929, 16.981], [9.221, 4.773, 21.05], [8.489, 0.571, 13.327]]}, "run_times": ["melt and quench of 2 cells with the learned potential PET-MAD, 64 runs (172 atoms): 2,131 to 17,304 s each on 4 vCPUs (AMD EPYC, Intel Xeon).", "r²SCAN relaxation, 128 runs (172 atoms): 285 to 2,963 s each on 16 vCPUs (AMD EPYC, Intel Xeon).", "HSE06 single point, 4 runs (172 atoms): 396 to 627 s each on 16 vCPUs (AMD EPYC)."]}